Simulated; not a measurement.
{"formula": "K2Ag4Se3", "space_group": "C2/m", "property": "band gap", "method": {"name": "HSE06, without phonons or spin–orbit coupling, but for the values that name the coupling", "program": "dft", "known_error": "In our tests on 80 compounds of Cu or Ag, HSE06 missed the measured gap by 0.35 eV on average, and was usually too narrow."}, "notes": ["The change that spin–orbit coupling makes to the gap is from HSE06 made self-consistent with it."], "values": {"band_gap_eV": 0.64, "gap_type": "direct", "valence_top_at": "Γ", "conduction_bottom_at": "Γ", "least_direct_gap_eV": 0.64, "band_gap_with_spin_orbit_eV": 0.62, "least_direct_gap_with_spin_orbit_eV": 0.62}, "structure": {"cell": {"a": 18.041, "b": 4.433, "c": 11.891, "beta": 108.21}, "sites": [["K", "4i", 0.1641, 0, 0.3384], ["K", "4i", 0.3142, 0, 0.1577], ["Ag", "4i", 0.084, 0, 0.5799], ["Ag", "4i", 0.0879, 0, 0.0167], ["Ag", "4i", 0.4812, 0, 0.8709], ["Ag", "4i", 0.4908, 0, 0.6223], ["Se", "4i", 0.0338, 0, 0.7769], ["Se", "4i", 0.3372, 0, 0.8839], ["Se", "4i", 0.3537, 0, 0.4592]], "relaxed_in": "r²SCAN", "starting_structure": "a measured one from the Crystallography Open Database"}, "ground_state": {"method": "r²SCAN", "program": "dft", "energy_above_hull_meV_per_atom": 0, "band_gap_eV": 0.23, "magnetic_order": "none"}, "run_times": {"this_property": ["HSE06 single point with band energies, 2 runs (18 atoms, 36 k-points): 22 s (bands at 5 k-points) and 42 s (bands at 2 k-points) on 32 vCPUs (AMD EPYC).", "HSE06 single point with band energies, 2 runs (18 atoms, 15 k-points): 27 s (bands at 3 k-points) and 29 s (bands at 5 k-points) on 16 vCPUs (AMD EPYC).", "HSE06 single point (18 atoms, 36 k-points): 18 s on 32 vCPUs (AMD EPYC).", "HSE06 single point (18 atoms, 15 k-points): 18 s on 16 vCPUs (AMD EPYC).", "r²SCAN+SOC single point with band energies (18 atoms, 36 k-points, with a search for the band edges over many further k-points): 30 s on 16 vCPUs (AMD EPYC).", "HSE06+SOC single point (18 atoms, 15 k-points): 76 s on 32 vCPUs (AMD EPYC).", "HSE06+SOC single point with band energies (18 atoms, 15 k-points, bands at 5 k-points): 2.5 min on 32 vCPUs (AMD EPYC).", "Together these used 3.2 vCPU-hours."]}}